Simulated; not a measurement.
{"formula": "C5H5AgO4", "space_group": "P2_1", "property": "spin–orbit splittings at the band edges", "method": {"name": "r²SCAN with spin–orbit coupling", "program": "dft", "known_error": "In our tests on 11 semiconductors with no atom heavier than tellurium, r²SCAN's split-off energies were typically 5% under the measured ones (in Carrier and Wei, arXiv:cond-mat/0403409), while its gaps are usually too narrow, and its spin splittings have had only one test against measurement (Sakano et al., arXiv:1205.3005)."}, "notes": ["The bands, and so the gap, were made self-consistent with spin–orbit coupling, with no atom moved.", "Coordinates of k are in the reciprocal axes of the conventional cell.", "The remaining notes are on the crystal's structure and ground state.", "r²SCAN+rVV10 puts Cu's and Ag's filled d levels too high, so such a compound's gap is typically 0.6 to 1.1 eV too narrow, and can close."], "values": {"r²SCAN_gap_without_the_coupling_eV": 3.55, "r²SCAN_gap_with_the_coupling_eV": 3.53, "valence_top_at": "near k = (0.08, 0.5, 0)", "conduction_bottom_at": "Γ", "valence_spin_splitting_meV": 0, "conduction_spin_splitting_meV": 0, "conduction_spin_splitting_coefficient_α_eV_Å": "under 0.05"}, "structure": {"cell": {"a": 9.316, "b": 5.282, "c": 12.572, "beta": 108.27}, "sites": [["Ag", "2a", 0.1643, 0, 0.2772], ["Ag", "2a", 0.3215, 0.5562, 0.2958], ["H", "2a", 0.0748, 0.269, 0.6437], ["H", "2a", 0.1095, 0.0219, 0.0543], ["H", "2a", 0.1423, 0.6879, 0.8901], ["H", "2a", 0.1607, 0.7022, 0.6624], ["H", "2a", 0.2599, 0.1507, 0.6739], ["H", "2a", 0.261, 0.37, 0.0236], ["H", "2a", 0.265, 0.8106, 0.081], ["H", "2a", 0.3284, 0.568, 0.7546], ["H", "2a", 0.3371, 0.8224, 0.5627], ["H", "2a", 0.412, 0.1911, 0.111], ["C", "2a", 0.0176, 0.0354, 0.8395], ["C", "2a", 0.1599, 0.8907, 0.9046], ["C", "2a", 0.1672, 0.2978, 0.5097], ["C", "2a", 0.1838, 0.3033, 0.6319], ["C", "2a", 0.2069, 0.9678, 0.0289], ["C", "2a", 0.2504, 0.5643, 0.6696], ["C", "2a", 0.3166, 0.1852, 0.0342], ["C", "2a", 0.3297, 0.623, 0.5821], ["C", "2a", 0.3713, 0.1404, 0.935], ["C", "2a", 0.485, 0.4995, 0.6194], ["O", "2a", 0.0334, 0.2616, 0.8161], ["O", "2a", 0.1056, 0.4149, 0.1803], ["O", "2a", 0.1018, 0.1414, 0.4407], ["O", "2a", 0.2357, 0.4992, 0.4811], ["O", "2a", 0.284, 0.9637, 0.8665], ["O", "2a", 0.409, 0.1279, 0.3162], ["O", "2a", 0.474, 0.2391, 0.9114], ["O", "2a", 0.4927, 0.273, 0.5914]], "relaxed_in": "r²SCAN+rVV10", "starting_structure": "a measured one from the Crystallography Open Database"}, "ground_state": {"method": "r²SCAN+rVV10", "program": "dft", "energy_above_hull_meV_per_atom": 205, "magnetic_order": "none"}, "notes_on_the_results": {"notes": ["Without the coupling, neither edge is a threefold level that lies clear of the other bands, so no split-off energy is given.", "Spins at the valence edge: the band's two branches lie within 1 meV of each other. At the zone-boundary point k = (0, 0.5, 0) the level is fourfold, or nearly, so no one linear coefficient describes it. In the directions that were tried, a step of 0.004 Å⁻¹ parts the two levels nearest the gap as an α of up to 0.06 eV Å would, which doesn't count.", "Spins at the conduction edge: the band's two branches lie within 1 meV of each other. Near Γ they have no splitting that is linear in k, or one with a coefficient under 0.05 eV Å. The fit gives about 0.006, which is too small to be resolved here.", "The remaining notes are on the crystal's structure and ground state.", "Its volume ends 7% smaller than in the measured structure from which it began. The calculation leaves out thermal and zero-point expansion."]}, "run_times": {"this_property": ["r²SCAN single point, 2 runs (60 atoms): 11 s (18 k-points) and 28 s (72 k-points) on 16 vCPUs (AMD EPYC).", "r²SCAN single point with band energies, 2 runs (60 atoms, 18 k-points): 23 s (bands at 25 k-points) and 40 s (bands at 55 k-points) on 16 vCPUs (AMD EPYC).", "r²SCAN+SOC single point with band energies (60 atoms, 18 k-points, with a search for the band edges over many further k-points): 3.0 min on 16 vCPUs (AMD EPYC).", "Together these used 75 vCPU-minutes."]}}